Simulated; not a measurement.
{"formula": "Y2NiAg", "space_group": "P4/mmm", "property": "orbital make-up of the electronic states", "method": {"name": "r²SCAN, with Löwdin's projections of the states", "program": "our DFT code", "known_error": "In our tests on 61 crystals, our DFT code and VASP agreed within 0.05 eV on a centre and 1 point on a share nine times in ten, but another choice of orbitals often changes a share by 10 to 60% of itself, and typically moves a centre by 0.1 eV, or by 0.3 for an early metal's d and 0.7 for a metal's p."}, "notes": ["Our DFT code projects the states on free atoms' orbitals, made orthogonal by Löwdin's method, and our own script averages over energy, so counts and shares are approximate.", "A shell's centre is the mean energy of the middle 80% of its filled states, over all its element's atoms, and its marks are the means around their 10% and 90% points. Its count includes its share of the bonds, so a formally empty shell has one too.", "Energies are from the Fermi level, and states are counted down to −12 eV, or −17 for Y 4d. A shell may have gaps between its marks, so its centre is a mean and needn't be a level. Weight in a distant band can pull a mark far out, and the centre too.", "Densities of states are of both spins, and are converged to about 5%, except beside narrow peaks and in dips. Those at the Fermi level are averaged over about 0.1 eV, so beside a steep edge they take in its tail.", "The rest of the states lies in shells that aren't named, such as most elements' outer s, or in no orbital, as between the atoms. Most metals' empty p shells aren't projected on, so their neighbours' counts and shares take in part of that weight.", "The d shell of Y is wide enough to take in part of the neighbours' states, so its weight in the filled states and at the Fermi level can be too high."], "structure": {"cell": {"a": 3.45, "c": 7.203}, "sites": [["Y", "2g", 0, 0, 0.2274], ["Ni", "1c", 0.5, 0.5, 0], ["Ag", "1d", 0.5, 0.5, 0.5]], "relaxed_in": "r²SCAN", "starting_structure": "a calculated one from the Alexandria database"}, "values": {"filled_shells": {"Y 4d": {"electrons_per_atom": 2.2, "centre_eV": -1.95, "lower_mark_eV": -4.4, "upper_mark_eV": -0.3}, "Ni 3d": {"electrons_per_atom": 8.9, "centre_eV": -1.81, "lower_mark_eV": -2.3, "upper_mark_eV": -1.0}, "Ag 4d": {"electrons_per_atom": 9.7, "centre_eV": -5.25, "lower_mark_eV": -5.6, "upper_mark_eV": -4.7}}, "states_at_the_fermi_level_per_eV_per_atom": 0.77, "mean_states_per_eV_per_atom_in_ranges_from_the_fermi_level": {"−1.5 to 0 eV": 0.64, "−0.3 to 0 eV": 0.76, "0 to 0.3 eV": 0.69, "0 to 1.5 eV": 0.85}, "shares_at_the_fermi_level_percent": {"Y 4d": 53, "Ni 3d": 18, "Ag 4d": 2, "the rest": 27}, "states_at_the_fermi_level_per_eV_per_atom_of_its_element": {"Y 4d": 0.82, "Ni 3d": 0.57, "Ag 4d": 0.071}}, "ground_state": {"method": "r²SCAN", "program": "our DFT code", "energy_above_hull_meV_per_atom": 34, "magnetic_order": "none"}, "notes_on_the_results": {"notes": ["Within 1.5 eV of the Fermi level the density of states, per eV and atom and averaged over about 0.1 eV, is highest (1.90) at +1.10 eV. It stays above half of that from +0.83 to +1.23 eV. Within 1.5 eV of the Fermi level it is lowest (0.23) at +1.40 eV."]}, "run_times": {"this_property": ["Our DFT code, r²SCAN single point with density of states (4 atoms, 500 k-points, 3,249-point k-mesh for the density of states): 23 s on 4 vCPUs (AMD EPYC)."]}}